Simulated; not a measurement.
{"formula": "SrC2O2N2", "space_group": "R3c", "property": "electric field gradients and quadrupole couplings", "method": {"name": "r²SCAN", "program": "dft", "known_error": "In our tests on 74 crystals, 83 quadrupole couplings of various elements lay typically 10% from the measured ones, and within 25% four times in five, though small ones can be far off."}, "notes": ["The gradients are for atoms at rest. Vzz is the tensor's principal value of largest size. A coupling is the size of eQVzz/h, for the isotope's tabulated quadrupole moment Q (Stone, IAEA, INDC(NDS)-0833, 2021). A site's number counts its element's sites in the structure's order.", "The remaining notes are on the crystal's structure and ground state.", "The gap in r²SCAN is typically 20 to 30% too narrow, by our tests."], "caution": "Some of these results are doubtful; see the notes after them.", "values": {"sites": {"Sr": {"Vzz_1e21_V_per_m2": -7.73, "asymmetry": 0.55, "isotope": "87Sr", "quadrupole_coupling_size_MHz": 57.0, "highest_NQR_line_MHz": 9.27}, "C1": {"Vzz_1e21_V_per_m2": 3.06, "asymmetry": 0.18}, "C2": {"Vzz_1e21_V_per_m2": 3.07, "asymmetry": 0.12}, "O1": {"Vzz_1e21_V_per_m2": 12.1, "asymmetry": 0.91, "isotope": "17O", "quadrupole_coupling_size_MHz": 7.47, "highest_NQR_line_MHz": 2.0}, "O2": {"Vzz_1e21_V_per_m2": -12.0, "asymmetry": 0.99, "isotope": "17O", "quadrupole_coupling_size_MHz": 7.46, "highest_NQR_line_MHz": 1.98}, "N1": {"Vzz_1e21_V_per_m2": -5.39, "asymmetry": 0.97, "isotope": "14N", "quadrupole_coupling_size_MHz": 2.66, "highest_NQR_line_MHz": 2.65}, "N2": {"Vzz_1e21_V_per_m2": 5.36, "asymmetry": 0.93, "Vzz_axis": "at right angles to c", "isotope": "14N", "quadrupole_coupling_size_MHz": 2.65, "highest_NQR_line_MHz": 2.61}}}, "structure": {"cell": {"a": 11.914, "c": 12.56}, "sites": [["Sr", "18b", 0.0049, 0.3573, 0], ["C", "18b", 0.1204, 0.022, 0.1416], ["C", "18b", 0.1263, 0.0423, 0.8811], ["O", "18b", 0.141, 0.4278, 0.8132], ["O", "18b", 0.1704, 0.4175, 0.5421], ["N", "18b", 0.023, 0.1247, 0.6405], ["N", "18b", 0.0442, 0.1306, 0.3827]], "relaxed_in": "r²SCAN", "starting_structure": "a measured one from the Crystallography Open Database"}, "ground_state": {"method": "r²SCAN", "program": "dft", "energy_above_hull_meV_per_atom": 0, "magnetic_order": "none"}, "notes_on_the_results": {"notes": ["By Löwdin's projections, N1's p orbital along the axis of Vzz holds 1.53 electrons, and the two across it 1.25 each on average; N2's p orbital along the axis of Vzz holds 1.13 electrons, and the two across it 1.46 each on average. These counts move charge from anions to cations, so they compare only between sites with like neighbours, and to about 0.03 electron. In our tests such counts followed large changes of a gradient, but not always those of about 10%.", "Where the asymmetry is near 1, Vzz's sign and axis say little."]}, "run_times": {"this_property": ["r²SCAN single point with electric field gradients (42 atoms, 108 k-points): 14 s on 16 vCPUs (AMD EPYC).", "r²SCAN single point (42 atoms, 108 k-points): 19 s on 16 vCPUs (AMD EPYC).", "Together these used 8.8 vCPU-minutes."]}}